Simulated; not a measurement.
{"formula": "ZrP", "space_group": "P6_3/mmc", "property": "dilute substitutional solute", "of": {"solute": "Al"}, "method": {"name": "r²SCAN supercell, relaxed in a fixed cell and corrected for its strain", "program": "dft", "known_error": "In pure non-magnetic metals, plain r²SCAN missed 22 measured heats of solution by 0.13 eV on average and up to 0.5, 32 changes of volume by 0.6 Å³ and up to 3.8, with transition metals' the worst, and 18 bindings with a vacancy by 0.07 eV and up to 0.2, and all three heats at saturation were 0.3 to 0.7 eV too high; no compound was checked."}, "notes": ["One atom of Al took the place of one of Zr or P in a supercell of 56 atoms that repeats every 9.8 Å, and the atoms were relaxed in the fixed cell. Each of three unlike sites was calculated.", "An element's sites are numbered in the order in which the structure lists them."], "caution": "The crystal's structure or ground state is in some doubt; see the notes after the results.", "structure": {"cell": {"a": 3.71, "c": 12.558}, "sites": [["Zr", "4f", "1/3", "2/3", 0.616], ["P", "2a", 0, 0, 0], ["P", "2c", "1/3", "2/3", 0.25]], "relaxed_in": "r²SCAN", "starting_structure": "a calculated one from the Materials Project"}, "values": {"replaces": "Zr", "heat_of_solution_from_its_element_eV": 0.08, "chemical_potential_of_the_replaced_atom_for_that_heat_from_its_element_eV": -2.98, "replaces_at_saturation": "P", "site_at_saturation": ["P", "2c", "1/3", "2/3", 0.25], "heat_of_solution_at_saturation_eV": 1.27, "change_of_volume_Å3_per_solute_atom": -3.6, "strongest_binding_with_a_neighbouring_vacancy_that_is_not_rare_at_that_chemical_potential_eV": 0.78, "that_vacancy_is_of": "Zr"}, "ground_state": {"method": "r²SCAN", "program": "dft", "energy_above_hull_meV_per_atom": 0, "magnetic_order": "none"}, "notes_on_the_results": {"notes": ["Its heat of solution on Zr is 0.08 eV, counted from fcc Al (space group Fm-3m). That is for the growth of the host that favours the solute most, with a chemical potential, counted from the element at 0 K, of −2.98 eV for Zr, in equilibrium with solid ZrP₂ from the Materials Project. The heat would be 0.71 eV on P2 and 0.98 eV on P1, in the growth that favours each. So those differences needn't be site preferences. The Al prefers the site of Zr to that of P2 by 2.90 eV where the host is grown poorest in Zr, and the site of P2 to that of Zr by 1.64 eV where it is poorest in P. At saturation the heat on P2 is 1.27 eV, with chemical potentials, counted from the elements at 0 K, of −0.56 eV for Al and −2.41 eV for P, in equilibrium with solid ZrAl₂ from the Materials Project and solid Zr₃P₂ (structure by analogy). That heat depends on how stable solid Zr₃P₂ really is, for which only a predicted structure was used. The higher the heat at saturation, the less dissolves.", "With the Al on Zr, relaxing moves the nearest atoms: 6 P by 0.02 to 0.15 Å inwards. The Al ends 0.30 Å off the site, and as nearest neighbours has 6 P at 2.53 to 2.62 Å. By the cell's stress and the host's bulk modulus, each atom of Al would shrink the crystal by 3.6 Å³, or 19% of a mean atom's volume. This state has no moments, and no run started with one on the solute.", "On P2 the Al would change the volume by +6.0 Å³, and has 6 Zr at 2.80 Å. On P1 it would change the volume by +5.9 Å³, and has 6 Zr at 2.68 Å.", "Its binding energy with a vacancy of Zr at 3.37 Å is 0.78 eV, so they attract. There the Al, which is on Zr, moves 1.68 Å towards the empty site, which is 50% of the way. With other neighbours it is 0.57 eV for P1 at 2.59 Å, 0.38 eV for P2 at 2.72 Å, −0.01 eV for Zr at 3.71 Å and −0.07 eV for Zr at 3.62 Å. Each is counted from the solute and the vacancy in cells of their own, with every cell corrected for its strain. A lone vacancy takes 0.92 eV on Zr, 3.79 eV on P2 and 4.03 eV on P1, in the growth for which the heat of solution is given. A kind that takes over 0.3 eV more than the cheapest is rare, and its binding doesn't count.", "No site between the atoms was calculated. Each cell was relaxed again after the Al, or a lone vacancy's neighbour, had been pushed 0.3 Å off its place, so that no symmetry could hold it. That gained no more than 0.02 eV. A lower form may still have been missed. Zero-point motion and the entropy of vibrations are left out.", "The remaining notes are on the crystal's structure and ground state.", "Learned potentials relaxed some other structures of this formula and put them higher, and DFT didn't calculate them, so one may still be lower."]}, "run_times": {"this_property": ["Choice of a supercell: 2 s on 16 vCPUs (AMD EPYC).", "r²SCAN single point, 3 runs (8 atoms, 1,260 k-points): 18 to 19 s each on 4 vCPUs (AMD EPYC), summing to 55 s.", "r²SCAN single point, 22 runs: from 28 s (56 atoms, 3×3×3 k-mesh, spin-polarised) to 3.9 min (55 atoms, 180 k-points) on 16 vCPUs (AMD EPYC), summing to 31 min.", "r²SCAN relaxation in a fixed cell, 33 runs (3×3×3 k-mesh): from 16 s (56 atoms, 4 steps) to 1.8 min (55 atoms, 9 steps) on 16 vCPUs (AMD EPYC), summing to 28 min.", "Together these used 16 vCPU-hours.", "Its runs, timed or not, include those on the perfect crystal, but not any shared ones behind its elements' energies and its competing phases."]}}